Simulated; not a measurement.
{"formula": "Sc5Ga4Al", "space_group": "P4/mmm", "property": "optical response and colour of a metal", "method": {"name": "r²SCAN", "program": "dft", "known_error": "In our tests on 21 metals, its reflectance near 633 nm missed the measured one by 4 percentage points in the median, but by 19 to 28 in copper, TiN and AuAl₂, and in an earlier test by 38 in VN."}, "notes": ["The spectrum is that of independent particles, without local fields or spin–orbit coupling. The free electrons' damping isn't calculated, but taken as 0.1 eV. The transitions between bands are smeared by 0.1 eV, and their lifetimes, which would smooth peaks and dips, are left out.", "A reflectance is a flat surface's at normal incidence, and the colour is that of its mirror reflection in daylight. They and ε are means over polarisations. The film is free-standing and has that mean ε, and the sunlight is AM1.5G. The sphere is far smaller than the wavelength, and a value for a range is a mean over photon energy.", "The lowest plasmon is taken as the first energy at which ε₁ rises through zero with an ε₂ under 2, or under 5 if that zero is sharp. The strongest peak of energy loss can lie far higher. Over 8 eV ε₁ often grazes zero, so the plasmon can be many eV wide, and another zero could have counted. Its energy hasn't been tested against measurement."], "values": {"unscreened_plasma_energy_of_free_electrons_eV": 3.54, "least_unscreened_plasma_energy_over_polarisations_eV": 3.09, "polarisation_of_plasmon_and_onset": "across c", "lowest_plasmon_eV": 14.41, "interband_onset_eV": null, "reflectance_percent": {"450 nm": 56, "550 nm": 58, "633 nm": 60, "650 nm": 60}, "permittivity_at_633_nm": {"ε1": -1.7, "ε2": 28}, "interband_ε2": {"0.5 eV": 18, "0.75 eV": 17, "1 eV": 23, "1.25 eV": 38, "1.5 eV": 39, "2 eV": 27, "3 eV": 16, "5 eV": 8.2}, "plasmonic_quality_−ε1/ε2_at_633_nm": 0.06, "colour_CIELAB": {"L*": 81, "a*": 0, "b*": 2, "C*": 2}, "sunlight_absorbed_by_an_opaque_piece_percent": 42, "daylight_through_a_10_nm_film_percent": 18, "width_of_hyperbolic_range_eV": 0.0, "absorption_of_a_small_sphere_in_water_um2_per_um3": {"400 to 700 nm": 13, "700 to 1350 nm": 3.2}, "mean_interband_ε2_from_800_to_2500_nm": 27}, "structure": {"cell": {"a": 3.343, "c": 16.747}, "sites": [["Sc", "1a", 0, 0, 0], ["Sc", "2g", 0, 0, 0.1994], ["Sc", "2g", 0, 0, 0.3974], ["Ga", "2h", 0.5, 0.5, 0.0997], ["Ga", "2h", 0.5, 0.5, 0.2992], ["Al", "1d", 0.5, 0.5, 0.5]], "relaxed_in": "r²SCAN", "starting_structure": "a calculated one from the Alexandria database"}, "ground_state": {"method": "r²SCAN", "program": "dft", "energy_above_hull_meV_per_atom": 55, "magnetic_order": "none"}, "notes_on_the_results": {"notes": ["The free electrons' plasma energy is 3.54 eV (3.7 across c and 3.1 along c). The plasmon is given for light polarised across c, where the crystal conducts best. That polarisation's ε₁ first rises through zero at 0.61 eV, but with an ε₂ of 20 that is too damped to count as a plasmon. The lowest zero that is sharp, or has little loss, is the plasmon at 14.41 eV.", "Up to 8 eV, the mean ε₂ of the transitions between bands has local peaks of 43 at 1.4 eV and 11 at 5.9 eV. For light polarised across c, the ε₂ of the transitions between bands is already over 1 at 0.3 eV, the lowest energy that is looked at, so no onset is given. A clear window, in which it stays under 1 just above the plasmon, is looked for only where the plasmon lies under 5 eV.", "The absorption of a small sphere of it in water has no strong, clear peak between 0.5 and 5 eV, but rises to 58 μm² per μm³ by 5 eV. The sphere's plasmon needs ε₁ near −3.5 and a small ε₂.", "From 4.87 eV to 4.98 eV, ε₁ is negative for one polarisation and positive for another, and that is the widest of several such stretches. But to count as hyperbolic it has to be larger in size than ε₂ in both, and no such range is 0.05 eV wide. Within that stretch it comes nearest at 4.92 eV, where ε is −0.47 + 8.2i across c and 0.08 + 7.7i along c."]}, "run_times": {"this_property": ["r²SCAN single point with independent-particle optics (10 atoms, 324 k-points, 162-point k-mesh for the optics, 139 bands, k·p interpolation between the k-points): 2.1 min on 4 vCPUs (AMD EPYC)."]}}